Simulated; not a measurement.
{"series": "Atoms on a site of S, in monolayer MoS₂ under 2% biaxial compression", "what_changes": "what is put in", "about": "These values are gathered from the members' own records, and the series may have further members that aren't given here. A pair of members is compared in the methods that have both. The methods disagree on it if two put it in opposite orders, each by more than any stated margin, and it's otherwise too close to tell if one is within that margin. Signs are counted likewise. A percentage is null where the mean size is within the margin. Agreement between methods doesn't show that they're right.", "quantities": [{"quantity": "the neutral defect's formation energy, with every element from its own phase, in eV", "methods_and_checks": ["Plane-wave DFT, of single defects or pairs in free-standing monolayers, in cells of 72 to 252 sites at Γ, with no spin–orbit coupling. Each charge's lowest shape and spin was searched for, and charged cells are corrected to a lone defect. HSE06, r²SCAN+rVV10 and rev-vdW-DF2 are relaxed on their own lattices. The screened hybrid, whose exact exchange follows the sheet's screening, is a single point on HSE06's structure. X_Y is X on a site of Y, v a vacancy, ad an adatom and i an interstitial. The levels missed their lab check, by about 15% of the gap against 12 that were measured on substrates, and ordered those no better than chance. HSE06's type of doping was right in 24 of 26 cases. No formation energy was checked against a measurement."], "members": [{"member": "v_S", "HSE06": 2.55, "r²SCAN+rVV10": 2.61, "rev-vdW-DF2": 2.5}, {"member": "H_S", "HSE06": 2.29, "r²SCAN+rVV10": 2.35, "rev-vdW-DF2": 2.36}, {"member": "B_S", "HSE06": 4.19, "r²SCAN+rVV10": 4.18, "rev-vdW-DF2": 4.06}, {"member": "C_S", "HSE06": 4.0, "r²SCAN+rVV10": 3.88, "rev-vdW-DF2": 3.73}, {"member": "N_S", "HSE06": 2.12, "r²SCAN+rVV10": 1.75, "rev-vdW-DF2": 1.7}, {"member": "O_S", "HSE06": -1.29, "r²SCAN+rVV10": -1.62, "rev-vdW-DF2": -1.61}, {"member": "F_S", "HSE06": -0.42, "r²SCAN+rVV10": -0.76, "rev-vdW-DF2": -0.51}, {"member": "Si_S", "note": "At the charge 0, r²SCAN+rVV10 has another shape or spin than HSE06, and rev-vdW-DF2 starts from that.", "HSE06": 3.81, "r²SCAN+rVV10": 3.89, "rev-vdW-DF2": 3.73}, {"member": "P_S", "HSE06": 2.22, "r²SCAN+rVV10": 2.2, "rev-vdW-DF2": 2.05}, {"member": "Cl_S", "HSE06": 1.39, "r²SCAN+rVV10": 1.06, "rev-vdW-DF2": 1.16}, {"member": "Ge_S", "HSE06": 3.22, "r²SCAN+rVV10": 3.31, "rev-vdW-DF2": 3.03}, {"member": "As_S", "HSE06": 2.23, "r²SCAN+rVV10": 2.26, "rev-vdW-DF2": 2.16}, {"member": "Se_S", "HSE06": 0.38, "r²SCAN+rVV10": 0.44, "rev-vdW-DF2": 0.48}, {"member": "Br_S", "HSE06": 1.87, "r²SCAN+rVV10": 1.83, "rev-vdW-DF2": 1.89}, {"member": "Mo_S", "HSE06": 4.78, "r²SCAN+rVV10": 5.06, "rev-vdW-DF2": 5.15}, {"member": "Sb_S", "HSE06": 2.55, "r²SCAN+rVV10": 2.59, "rev-vdW-DF2": 2.46}, {"member": "Te_S", "HSE06": 1.22, "r²SCAN+rVV10": 1.3, "rev-vdW-DF2": 1.28}, {"member": "I_S", "HSE06": 2.52, "r²SCAN+rVV10": 2.52, "rev-vdW-DF2": 2.49}, {"member": "Au_S", "HSE06": 3.33, "r²SCAN+rVV10": 3.52, "rev-vdW-DF2": 3.31}], "agreement": {"margin": 0.1, "all methods": {"on_each_member's_sign": {"agree": 19, "disagree": 0}, "on_each_pair's_order": {"agree": 160, "disagree": 2, "too_close_to_tell": 9}}, "r²SCAN+rVV10 against HSE06": {"on_each_member's_sign": {"agree": 19, "disagree": 0}, "on_each_pair's_order": {"agree": 161, "disagree": 1, "too_close_to_tell": 9}, "mean_difference": -0.0311, "mean_absolute_difference_as_percent_of_the_mean_size": 5.5, "mean_absolute_difference_in_changes_between_members_as_percent_of_their_mean_size": 11.6}, "rev-vdW-DF2 against HSE06": {"on_each_member's_sign": {"agree": 19, "disagree": 0}, "on_each_pair's_order": {"agree": 160, "disagree": 2, "too_close_to_tell": 9}, "mean_difference": -0.0811, "mean_absolute_difference_as_percent_of_the_mean_size": 6.0, "mean_absolute_difference_in_changes_between_members_as_percent_of_their_mean_size": 11.1}}}, {"quantity": "the (+1/0) level, in eV above the middle of each method's own gap", "methods_and_checks": ["Plane-wave DFT, of single defects or pairs in free-standing monolayers, in cells of 72 to 252 sites at Γ, with no spin–orbit coupling. Each charge's lowest shape and spin was searched for, and charged cells are corrected to a lone defect. HSE06, r²SCAN+rVV10 and rev-vdW-DF2 are relaxed on their own lattices. The screened hybrid, whose exact exchange follows the sheet's screening, is a single point on HSE06's structure. X_Y is X on a site of Y, v a vacancy, ad an adatom and i an interstitial. The levels missed their lab check, by about 15% of the gap against 12 that were measured on substrates, and ordered those no better than chance. HSE06's type of doping was right in 24 of 26 cases. No formation energy was checked against a measurement."], "members": [{"member": "v_S", "note": "HSE06's gap is 2.50 eV.", "HSE06": -1.54, "screened hybrid": -1.49, "r²SCAN+rVV10": -1.41}, {"member": "H_S", "note": "HSE06's gap is 2.50 eV.", "HSE06": -0.54, "screened hybrid": -0.51, "r²SCAN+rVV10": -0.5, "rev-vdW-DF2": -0.42}, {"member": "B_S", "note": "HSE06's gap is 2.50 eV.", "HSE06": -1.38, "screened hybrid": -1.33, "r²SCAN+rVV10": -1.25, "rev-vdW-DF2": -1.13}, {"member": "C_S", "note": "No such level was found in or near the gap."}, {"member": "N_S", "note": "HSE06's gap is 2.50 eV.", "HSE06": -1.46, "screened hybrid": -1.4, "r²SCAN+rVV10": -1.27, "rev-vdW-DF2": -1.18}, {"member": "O_S", "note": "No such level was found in or near the gap."}, {"member": "F_S", "note": "HSE06's gap is 2.50 eV.", "HSE06": -0.05, "screened hybrid": 0.02, "r²SCAN+rVV10": 0.02, "rev-vdW-DF2": 0.06}, {"member": "Si_S", "note": "HSE06's gap is 2.50 eV. At the charge 0, r²SCAN+rVV10 has another shape or spin than HSE06, and rev-vdW-DF2 starts from that.", "HSE06": -1.0, "screened hybrid": -0.95, "r²SCAN+rVV10": -0.97, "rev-vdW-DF2": -0.78}, {"member": "P_S", "note": "HSE06's gap is 2.50 eV. The defect overlaps its images, so this value depends on the cell's size.", "HSE06": -1.47, "screened hybrid": -1.4}, {"member": "Cl_S", "note": "HSE06's gap is 2.50 eV.", "HSE06": 0.18, "screened hybrid": 0.2, "r²SCAN+rVV10": 0.2, "rev-vdW-DF2": 0.23}, {"member": "Ge_S", "note": "HSE06's gap is 2.50 eV.", "HSE06": -0.98, "screened hybrid": -0.95, "r²SCAN+rVV10": -0.95, "rev-vdW-DF2": -0.82}, {"member": "As_S", "note": "HSE06's gap is 2.50 eV.", "HSE06": -1.42, "screened hybrid": -1.36, "r²SCAN+rVV10": -1.28, "rev-vdW-DF2": -1.17}, {"member": "Se_S", "note": "No such level was found in or near the gap."}, {"member": "Br_S", "note": "HSE06's gap is 2.50 eV.", "HSE06": 0.13, "screened hybrid": 0.14, "r²SCAN+rVV10": 0.15, "rev-vdW-DF2": 0.18}, {"member": "Mo_S", "note": "HSE06's gap is 2.50 eV.", "HSE06": -0.62, "screened hybrid": -0.54, "r²SCAN+rVV10": -0.52, "rev-vdW-DF2": -0.42}, {"member": "Sb_S", "note": "HSE06's gap is 2.50 eV.", "HSE06": -1.13, "screened hybrid": -1.08, "r²SCAN+rVV10": -1.08, "rev-vdW-DF2": -1.03}, {"member": "Te_S", "note": "No such level was found in or near the gap."}, {"member": "I_S", "note": "HSE06's gap is 2.50 eV.", "HSE06": 0.06, "screened hybrid": 0.05, "r²SCAN+rVV10": 0.07, "rev-vdW-DF2": 0.1}, {"member": "Au_S", "note": "HSE06's gap is 2.50 eV.", "HSE06": -0.26, "screened hybrid": -0.22, "r²SCAN+rVV10": -0.22, "rev-vdW-DF2": -0.17}], "agreement": {"margin": 0.1, "all methods": {"on_each_member's_sign": {"agree": 13, "disagree": 0, "too_close_to_tell": 2}, "on_each_pair's_order": {"agree": 91, "disagree": 0, "too_close_to_tell": 14}}, "screened hybrid against HSE06": {"on_each_member's_sign": {"agree": 13, "disagree": 0, "too_close_to_tell": 2}, "on_each_pair's_order": {"agree": 92, "disagree": 0, "too_close_to_tell": 13}, "mean_difference": 0.044, "mean_absolute_difference_as_percent_of_the_mean_size": 5.6, "mean_absolute_difference_in_changes_between_members_as_percent_of_their_mean_size": 3.7}, "r²SCAN+rVV10 against HSE06": {"on_each_member's_sign": {"agree": 12, "disagree": 0, "too_close_to_tell": 2}, "on_each_pair's_order": {"agree": 82, "disagree": 0, "too_close_to_tell": 9}, "mean_difference": 0.0714, "mean_absolute_difference_as_percent_of_the_mean_size": 9.3, "mean_absolute_difference_in_changes_between_members_as_percent_of_their_mean_size": 8.5}, "rev-vdW-DF2 against HSE06": {"on_each_member's_sign": {"agree": 11, "disagree": 0, "too_close_to_tell": 2}, "on_each_pair's_order": {"agree": 69, "disagree": 0, "too_close_to_tell": 9}, "mean_difference": 0.148, "mean_absolute_difference_as_percent_of_the_mean_size": 20.8, "mean_absolute_difference_in_changes_between_members_as_percent_of_their_mean_size": 13.6}}}, {"quantity": "the (0/-1) level, in eV above the middle of each method's own gap", "methods_and_checks": ["Plane-wave DFT, of single defects or pairs in free-standing monolayers, in cells of 72 to 252 sites at Γ, with no spin–orbit coupling. Each charge's lowest shape and spin was searched for, and charged cells are corrected to a lone defect. HSE06, r²SCAN+rVV10 and rev-vdW-DF2 are relaxed on their own lattices. The screened hybrid, whose exact exchange follows the sheet's screening, is a single point on HSE06's structure. X_Y is X on a site of Y, v a vacancy, ad an adatom and i an interstitial. The levels missed their lab check, by about 15% of the gap against 12 that were measured on substrates, and ordered those no better than chance. HSE06's type of doping was right in 24 of 26 cases. No formation energy was checked against a measurement."], "members": [{"member": "v_S", "note": "HSE06's gap is 2.50 eV.", "HSE06": 0.6, "screened hybrid": 0.64, "r²SCAN+rVV10": 0.65, "rev-vdW-DF2": 0.73}, {"member": "H_S", "note": "HSE06's gap is 2.50 eV.", "HSE06": 0.44, "screened hybrid": 0.49, "r²SCAN+rVV10": 0.51, "rev-vdW-DF2": 0.61}, {"member": "B_S", "note": "HSE06's gap is 2.50 eV.", "HSE06": -0.4, "screened hybrid": -0.33, "r²SCAN+rVV10": -0.29, "rev-vdW-DF2": -0.25}, {"member": "C_S", "note": "HSE06's gap is 2.50 eV.", "HSE06": 0.16, "screened hybrid": 0.13, "r²SCAN+rVV10": 0.19, "rev-vdW-DF2": 0.3}, {"member": "N_S", "note": "HSE06's gap is 2.50 eV.", "HSE06": -0.22, "screened hybrid": -0.2, "r²SCAN+rVV10": -0.15, "rev-vdW-DF2": -0.13}, {"member": "O_S", "note": "No such level was found in or near the gap."}, {"member": "F_S", "note": "HSE06's gap is 2.50 eV.", "HSE06": 1.07, "screened hybrid": 1.07, "r²SCAN+rVV10": 1.02, "rev-vdW-DF2": 0.84}, {"member": "Si_S", "note": "HSE06's gap is 2.50 eV. At the charge 0, r²SCAN+rVV10 has another shape or spin than HSE06, and rev-vdW-DF2 starts from that.", "HSE06": -0.21, "screened hybrid": -0.17, "r²SCAN+rVV10": -0.2, "rev-vdW-DF2": -0.13}, {"member": "P_S", "note": "HSE06's gap is 2.50 eV.", "HSE06": -0.63, "screened hybrid": -0.57, "r²SCAN+rVV10": -0.51, "rev-vdW-DF2": -0.41}, {"member": "Cl_S", "note": "HSE06's gap is 2.50 eV.", "HSE06": 1.12, "screened hybrid": 1.12, "r²SCAN+rVV10": 1.12, "rev-vdW-DF2": 1.09}, {"member": "Ge_S", "note": "HSE06's gap is 2.50 eV.", "HSE06": 0.21, "screened hybrid": 0.23, "r²SCAN+rVV10": 0.2, "rev-vdW-DF2": 0.22}, {"member": "As_S", "note": "HSE06's gap is 2.50 eV.", "HSE06": -0.51, "screened hybrid": -0.45, "r²SCAN+rVV10": -0.43, "rev-vdW-DF2": -0.34}, {"member": "Se_S", "note": "No such level was found in or near the gap."}, {"member": "Br_S", "note": "HSE06's gap is 2.50 eV.", "HSE06": 1.05, "screened hybrid": 1.04, "r²SCAN+rVV10": 1.05, "rev-vdW-DF2": 1.05}, {"member": "Mo_S", "note": "HSE06's gap is 2.50 eV.", "HSE06": 0.44, "screened hybrid": 0.46, "r²SCAN+rVV10": 0.47, "rev-vdW-DF2": 0.61}, {"member": "Sb_S", "note": "HSE06's gap is 2.50 eV.", "HSE06": -0.19, "screened hybrid": -0.14, "r²SCAN+rVV10": -0.15, "rev-vdW-DF2": -0.1}, {"member": "Te_S", "note": "HSE06's gap is 2.50 eV.", "HSE06": 1.48, "screened hybrid": 1.42}, {"member": "I_S", "note": "HSE06's gap is 2.50 eV.", "HSE06": 0.95, "screened hybrid": 0.93, "r²SCAN+rVV10": 0.96, "rev-vdW-DF2": 0.97}, {"member": "Au_S", "note": "HSE06's gap is 2.50 eV.", "HSE06": 0.71, "screened hybrid": 0.77, "r²SCAN+rVV10": 0.76, "rev-vdW-DF2": 0.82}], "agreement": {"margin": 0.1, "all methods": {"on_each_member's_sign": {"agree": 16, "disagree": 0, "too_close_to_tell": 1}, "on_each_pair's_order": {"agree": 121, "disagree": 1, "too_close_to_tell": 14}}, "screened hybrid against HSE06": {"on_each_member's_sign": {"agree": 17, "disagree": 0}, "on_each_pair's_order": {"agree": 127, "disagree": 0, "too_close_to_tell": 9}, "mean_difference": 0.0218, "mean_absolute_difference_as_percent_of_the_mean_size": 5.9, "mean_absolute_difference_in_changes_between_members_as_percent_of_their_mean_size": 5.6}, "r²SCAN+rVV10 against HSE06": {"on_each_member's_sign": {"agree": 16, "disagree": 0}, "on_each_pair's_order": {"agree": 108, "disagree": 0, "too_close_to_tell": 12}, "mean_difference": 0.0381, "mean_absolute_difference_as_percent_of_the_mean_size": 8.2, "mean_absolute_difference_in_changes_between_members_as_percent_of_their_mean_size": 7.4}, "rev-vdW-DF2 against HSE06": {"on_each_member's_sign": {"agree": 15, "disagree": 0, "too_close_to_tell": 1}, "on_each_pair's_order": {"agree": 106, "disagree": 1, "too_close_to_tell": 13}, "mean_difference": 0.0806, "mean_absolute_difference_as_percent_of_the_mean_size": 20.3, "mean_absolute_difference_in_changes_between_members_as_percent_of_their_mean_size": 16.5}}}]}